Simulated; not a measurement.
{"formula": "Cr4SiSe8", "space_group": "F-43m", "property": "magnetic ground state among collinear orders", "method": {"name": "r²SCAN", "program": "dft", "known_error": "On insulators without a U in our tests, it told rightly whether a magnet has a net moment or is an antiferromagnet in 124 of 135, missed measured ordered moments by 0.4 μB on average, and gave an order to 9 of 22 that really have none. Its competing phases and elements may have used one too. Put on one zero, their energies agreed within 0.13 meV per atom in nine of ten, but about one magnetic run in fifty ended in another state."}, "notes": ["The moments are spins alone, and a site's is that within a sphere whose radius is about 0.4 of its atom's shortest bond.", "A label such as Se2 counts that element's sites, in the structure's order."], "caution": "Some of these results are doubtful; see the notes after them.", "values": {"magnetic_order": "antiferromagnetic", "kind_of_order_is_decided_in_this_method": true, "net_moment_μB_per_formula_unit": 0.0, "site_moments_μB": {"Cr": [2.9, -2.9], "Se2": [0.15, -0.15]}, "list_of_orders": [{"order": "the ground state's order (spins opposed in none of the Cr–Cr pairs at 3.45 Å and 2/3 at 3.92 Å)", "energy_meV_per_magnetic_atom": -6.2}, {"order": "parallel spins", "energy_meV_per_magnetic_atom": 0}, {"order": "spins opposed in half of the Cr–Cr pairs at 3.45 Å and none at 3.92 Å", "energy_meV_per_magnetic_atom": 25}, {"order": "spins opposed in 2/3 of the Cr–Cr pairs at 3.45 Å and none at 3.92 Å", "energy_meV_per_magnetic_atom": 32}]}, "structure": {"cell": {"a": 10.414}, "sites": [["Cr", "16e", 0.3825, 0.3825, 0.3825], ["Si", "4a", 0, 0, 0], ["Se", "16e", 0.1294, 0.1294, 0.1294], ["Se", "16e", 0.6183, 0.6183, 0.6183]], "relaxed_in": "r²SCAN", "starting_structure": "a calculated one, made by putting other elements into a structure from the Materials Project or the Crystallography Open Database and relaxing it with the learned potential PET-OMat"}, "ground_state": {"method": "r²SCAN", "program": "dft", "energy_above_hull_meV_per_atom": 40}, "notes_on_the_results": {"notes": ["By their coarse meshes of k-points, the list's energies can be several meV off.", "Spins are parallel out to 3.46 Å, and opposed in 2/3 of the Cr–Cr pairs at 3.90 Å. The spins form (100) layers 2.5 to 2.8 Å apart, two up and two down.", "This is the lowest state found from eight collinear starts. The list's distances and energies, per Cr, are from rougher runs with fewer k-points, on the structure relaxed from parallel spins. With the two compared states relaxed and with the full k-points, this state lies 6.7 meV per Cr below parallel spins. The list leaves out further states, from +34 up. In the list, the state at 0 is a metal.", "Without a U, the gap in r²SCAN of a compound with moments on an open d shell can be several times too narrow."]}}